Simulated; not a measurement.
{"series": "A free film of a compound in the phase tetragonal (P4₂/nmc) with (001) faces, 3 layers of cations thick, at its crystal's own lattice, bare", "what_changes": "the compound", "about": "These values are gathered from the members' own records, and the series may have further members that aren't given here. A pair of members is compared in the methods that have both. The methods disagree on it if two put it in opposite orders, each by more than any stated margin, and it's otherwise too close to tell if one is within that margin. Signs are counted likewise. A percentage is null where the mean size is within the margin. Agreement between methods doesn't show that they're right.", "quantities": [{"quantity": "the mean surface energy of its two faces, in J/m²", "methods_and_checks": ["Single points, in VASP unless another code is named, on r²SCAN+rVV10 structures that the learned potential PET-MAD searched, at 0 K with static nuclei. One-shot HSE06 is HSE06's energy and levels on r²SCAN+rVV10's orbitals, without self-consistency. r²SCAN+rVV10's bare surface energies, as means over Wulff shapes, against 17 measured on oxides, nearly all by calorimetry on powders: 28% off on average (our mark is 25%), and 7 are too large in size; the changes between them are 79% off (mark 50%), and 37 of 49 go the right way. This missed our marks. The measurements disagree too: monoclinic ZrO2 has 3.45 J/m² by its heat of solution (Radha et al., 2009), and 1.93 by that of adsorbing water (Drazin and Castro, 2015). r²SCAN+rVV10's shifts of the outer atoms, against 18 from diffraction on TiO2, Al2O3, MgO and ZnO: 64% off on average (our mark is 40%), and 12 are too large in size; 16 of 18 have the right sign. This missed our marks. A search with twice the effort, from another seed, found a lower form, by over 0.02 J/m², in 0 of 40 bare films that keep their phase. The largest gain was 0.00 J/m², or 0% of their mean surface energy. The records give the forms so found, but a film with no such start may have missed as much."], "members": [{"member": "HfO2", "note": "It keeps its phase only while its symmetry is held.", "r²SCAN+rVV10": 1.717, "r²SCAN": 1.442, "PBEsol": 1.397, "LDA": 1.692, "one-shot HSE06": 1.291, "HSE06": 1.288}, {"member": "ZrO2", "r²SCAN+rVV10": 1.599, "r²SCAN": 1.347, "PBEsol": 1.31, "LDA": 1.608, "one-shot HSE06": 1.225, "HSE06": 1.229}, {"member": "Hf0.5Zr0.5O2", "r²SCAN+rVV10": 1.65, "r²SCAN": 1.387, "PBEsol": 1.349, "LDA": 1.646, "one-shot HSE06": 1.254, "HSE06": 1.255}], "agreement": {"margin": 0.02, "all methods": {"on_each_member's_sign": {"agree": 3, "disagree": 0}, "on_each_pair's_order": {"agree": 3, "disagree": 0}}, "r²SCAN against r²SCAN+rVV10": {"on_each_member's_sign": {"agree": 3, "disagree": 0}, "on_each_pair's_order": {"agree": 3, "disagree": 0}, "mean_difference": -0.263, "mean_absolute_difference_as_percent_of_the_mean_size": 15.9, "mean_absolute_difference_in_changes_between_members_as_percent_of_their_mean_size": 19.5}, "PBEsol against r²SCAN+rVV10": {"on_each_member's_sign": {"agree": 3, "disagree": 0}, "on_each_pair's_order": {"agree": 3, "disagree": 0}, "mean_difference": -0.303, "mean_absolute_difference_as_percent_of_the_mean_size": 18.3, "mean_absolute_difference_in_changes_between_members_as_percent_of_their_mean_size": 26.3}, "LDA against r²SCAN+rVV10": {"on_each_member's_sign": {"agree": 3, "disagree": 0}, "on_each_pair's_order": {"agree": 3, "disagree": 0}, "mean_difference": -0.00667, "mean_absolute_difference_as_percent_of_the_mean_size": 0.8, "mean_absolute_difference_in_changes_between_members_as_percent_of_their_mean_size": 28.8}, "one-shot HSE06 against r²SCAN+rVV10": {"on_each_member's_sign": {"agree": 3, "disagree": 0}, "on_each_pair's_order": {"agree": 3, "disagree": 0}, "mean_difference": -0.399, "mean_absolute_difference_as_percent_of_the_mean_size": 24.1, "mean_absolute_difference_in_changes_between_members_as_percent_of_their_mean_size": 44.1}, "HSE06 against r²SCAN+rVV10": {"on_each_member's_sign": {"agree": 3, "disagree": 0}, "on_each_pair's_order": {"agree": 3, "disagree": 0}, "mean_difference": -0.398, "mean_absolute_difference_as_percent_of_the_mean_size": 24.0, "mean_absolute_difference_in_changes_between_members_as_percent_of_their_mean_size": 50.0}}}, {"quantity": "the film's energy over the compound's usual crystal, in meV per cation", "methods_and_checks": ["Single points, in VASP unless another code is named, on r²SCAN+rVV10 structures that the learned potential PET-MAD searched, at 0 K with static nuclei. One-shot HSE06 is HSE06's energy and levels on r²SCAN+rVV10's orbitals, without self-consistency. r²SCAN+rVV10's bare surface energies, as means over Wulff shapes, against 17 measured on oxides, nearly all by calorimetry on powders: 28% off on average (our mark is 25%), and 7 are too large in size; the changes between them are 79% off (mark 50%), and 37 of 49 go the right way. This missed our marks. The measurements disagree too: monoclinic ZrO2 has 3.45 J/m² by its heat of solution (Radha et al., 2009), and 1.93 by that of adsorbing water (Drazin and Castro, 2015). r²SCAN+rVV10's shifts of the outer atoms, against 18 from diffraction on TiO2, Al2O3, MgO and ZnO: 64% off on average (our mark is 40%), and 12 are too large in size; 16 of 18 have the right sign. This missed our marks. A search with twice the effort, from another seed, found a lower form, by over 0.02 J/m², in 0 of 40 bare films that keep their phase. The largest gain was 0.00 J/m², or 0% of their mean surface energy. The records give the forms so found, but a film with no such start may have missed as much."], "members": [{"member": "HfO2", "note": "It keeps its phase only while its symmetry is held.", "r²SCAN+rVV10": 1036.0, "r²SCAN": 910.4, "PBEsol": 873.9, "LDA": 1009.4, "one-shot HSE06": 838.5, "HSE06": 835.9}, {"member": "ZrO2", "r²SCAN+rVV10": 920.6, "r²SCAN": 803.9, "PBEsol": 783.0, "LDA": 919.5, "one-shot HSE06": 755.5, "HSE06": 756.3}, {"member": "Hf0.5Zr0.5O2", "r²SCAN+rVV10": 974.6, "r²SCAN": 853.4, "PBEsol": 826.3, "LDA": 962.5, "one-shot HSE06": 794.3, "HSE06": 793.5}], "agreement": {"margin": 3.0, "all methods": {"on_each_member's_sign": {"agree": 3, "disagree": 0}, "on_each_pair's_order": {"agree": 3, "disagree": 0}}, "r²SCAN against r²SCAN+rVV10": {"on_each_member's_sign": {"agree": 3, "disagree": 0}, "on_each_pair's_order": {"agree": 3, "disagree": 0}, "mean_difference": -121.0, "mean_absolute_difference_as_percent_of_the_mean_size": 12.4, "mean_absolute_difference_in_changes_between_members_as_percent_of_their_mean_size": 7.7}, "PBEsol against r²SCAN+rVV10": {"on_each_member's_sign": {"agree": 3, "disagree": 0}, "on_each_pair's_order": {"agree": 3, "disagree": 0}, "mean_difference": -149.0, "mean_absolute_difference_as_percent_of_the_mean_size": 15.3, "mean_absolute_difference_in_changes_between_members_as_percent_of_their_mean_size": 21.2}, "LDA against r²SCAN+rVV10": {"on_each_member's_sign": {"agree": 3, "disagree": 0}, "on_each_pair's_order": {"agree": 3, "disagree": 0}, "mean_difference": -13.3, "mean_absolute_difference_as_percent_of_the_mean_size": 1.4, "mean_absolute_difference_in_changes_between_members_as_percent_of_their_mean_size": 22.1}, "one-shot HSE06 against r²SCAN+rVV10": {"on_each_member's_sign": {"agree": 3, "disagree": 0}, "on_each_pair's_order": {"agree": 3, "disagree": 0}, "mean_difference": -181.0, "mean_absolute_difference_as_percent_of_the_mean_size": 18.5, "mean_absolute_difference_in_changes_between_members_as_percent_of_their_mean_size": 28.1}, "HSE06 against r²SCAN+rVV10": {"on_each_member's_sign": {"agree": 3, "disagree": 0}, "on_each_pair's_order": {"agree": 3, "disagree": 0}, "mean_difference": -182.0, "mean_absolute_difference_as_percent_of_the_mean_size": 18.6, "mean_absolute_difference_in_changes_between_members_as_percent_of_their_mean_size": 31.0}}}, {"quantity": "the film's gap, in eV", "methods_and_checks": ["Single points, in VASP unless another code is named, on r²SCAN+rVV10 structures that the learned potential PET-MAD searched, at 0 K with static nuclei. One-shot HSE06 is HSE06's energy and levels on r²SCAN+rVV10's orbitals, without self-consistency. The crystals' ionisation energies in HSE06, one-shot or self-consistent, against 9 from photoemission on oxides and GaN: 7% off on average (our mark is 10%), and 3 are too large in size; the changes between them are 71% off (mark 50%), and 24 of 27 go the right way. This missed our marks. A search with twice the effort, from another seed, found a lower form, by over 0.02 J/m², in 0 of 40 bare films that keep their phase. The largest gain was 0.00 J/m², or 0% of their mean surface energy. The records give the forms so found, but a film with no such start may have missed as much. One-shot gaps are wider than self-consistent ones by 10% in TiO2, 32% in CeO2, and within 5% of them in our other compounds that had both."], "members": [{"member": "HfO2", "note": "It keeps its phase only while its symmetry is held.", "r²SCAN+rVV10": 4.3, "one-shot HSE06": 5.57, "HSE06": 5.45}, {"member": "ZrO2", "r²SCAN+rVV10": 3.99, "one-shot HSE06": 5.2, "HSE06": 5.08}, {"member": "Hf0.5Zr0.5O2", "r²SCAN+rVV10": 4.14, "one-shot HSE06": 5.38, "HSE06": 5.26}], "agreement": {"margin": 0.05, "all methods": {"on_each_member's_sign": {"agree": 3, "disagree": 0}, "on_each_pair's_order": {"agree": 3, "disagree": 0}}, "one-shot HSE06 against r²SCAN+rVV10": {"on_each_member's_sign": {"agree": 3, "disagree": 0}, "on_each_pair's_order": {"agree": 3, "disagree": 0}, "mean_difference": 1.24, "mean_absolute_difference_as_percent_of_the_mean_size": 29.9, "mean_absolute_difference_in_changes_between_members_as_percent_of_their_mean_size": 19.4}, "HSE06 against r²SCAN+rVV10": {"on_each_member's_sign": {"agree": 3, "disagree": 0}, "on_each_pair's_order": {"agree": 3, "disagree": 0}, "mean_difference": 1.12, "mean_absolute_difference_as_percent_of_the_mean_size": 27.0, "mean_absolute_difference_in_changes_between_members_as_percent_of_their_mean_size": 19.4}}}, {"quantity": "the crystal's ionisation energy through the film's faces, as their mean, in eV", "methods_and_checks": ["Single points, in VASP unless another code is named, on r²SCAN+rVV10 structures that the learned potential PET-MAD searched, at 0 K with static nuclei. One-shot HSE06 is HSE06's energy and levels on r²SCAN+rVV10's orbitals, without self-consistency. The crystals' ionisation energies in HSE06, one-shot or self-consistent, against 9 from photoemission on oxides and GaN: 7% off on average (our mark is 10%), and 3 are too large in size; the changes between them are 71% off (mark 50%), and 24 of 27 go the right way. This missed our marks. A search with twice the effort, from another seed, found a lower form, by over 0.02 J/m², in 0 of 40 bare films that keep their phase. The largest gain was 0.00 J/m², or 0% of their mean surface energy. The records give the forms so found, but a film with no such start may have missed as much. One-shot gaps are wider than self-consistent ones by 10% in TiO2, 32% in CeO2, and within 5% of them in our other compounds that had both."], "members": [{"member": "HfO2", "note": "It keeps its phase only while its symmetry is held.", "r²SCAN+rVV10": 8.07, "one-shot HSE06": 8.79, "HSE06": 8.8}, {"member": "ZrO2", "r²SCAN+rVV10": 7.89, "one-shot HSE06": 8.62, "HSE06": 8.64}, {"member": "Hf0.5Zr0.5O2", "r²SCAN+rVV10": 7.99, "one-shot HSE06": 8.7, "HSE06": 8.71}], "agreement": {"margin": 0.05, "all methods": {"on_each_member's_sign": {"agree": 3, "disagree": 0}, "on_each_pair's_order": {"agree": 3, "disagree": 0}}, "one-shot HSE06 against r²SCAN+rVV10": {"on_each_member's_sign": {"agree": 3, "disagree": 0}, "on_each_pair's_order": {"agree": 3, "disagree": 0}, "mean_difference": 0.72, "mean_absolute_difference_as_percent_of_the_mean_size": 9.0, "mean_absolute_difference_in_changes_between_members_as_percent_of_their_mean_size": 11.1}, "HSE06 against r²SCAN+rVV10": {"on_each_member's_sign": {"agree": 3, "disagree": 0}, "on_each_pair's_order": {"agree": 3, "disagree": 0}, "mean_difference": 0.733, "mean_absolute_difference_as_percent_of_the_mean_size": 9.2, "mean_absolute_difference_in_changes_between_members_as_percent_of_their_mean_size": 16.7}}}, {"quantity": "the mean surface stress, in N/m", "methods_and_checks": ["Single points, in VASP unless another code is named, on r²SCAN+rVV10 structures that the learned potential PET-MAD searched, at 0 K with static nuclei. One-shot HSE06 is HSE06's energy and levels on r²SCAN+rVV10's orbitals, without self-consistency. It hasn't been checked against measurements. A search with twice the effort, from another seed, found a lower form, by over 0.02 J/m², in 0 of 40 bare films that keep their phase. The largest gain was 0.00 J/m², or 0% of their mean surface energy. The records give the forms so found, but a film with no such start may have missed as much."], "members": [{"member": "HfO2", "note": "It keeps its phase only while its symmetry is held.", "r²SCAN+rVV10": 2.09}, {"member": "ZrO2", "r²SCAN+rVV10": 1.73}, {"member": "Hf0.5Zr0.5O2", "r²SCAN+rVV10": 1.91}]}]}